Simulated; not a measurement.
{"formula": "Sr2Cu2Sn", "space_group": "Immm", "property": "optical response and colour of a metal", "method": {"name": "r²SCAN", "program": "dft", "known_error": "In our tests on 21 metals, its reflectance near 633 nm missed the measured one by 4 percentage points in the median, but by 19 to 28 in copper, TiN and AuAl₂, and in an earlier test by 38 in VN."}, "notes": ["The spectrum is that of independent particles, without local fields or spin–orbit coupling. The free electrons' damping isn't calculated, but taken as 0.1 eV. The transitions between bands are smeared by 0.1 eV, and their lifetimes, which would smooth peaks and dips, are left out.", "A reflectance is a flat surface's at normal incidence, and the colour is that of its mirror reflection in daylight. They and ε are means over polarisations. The film is free-standing and has that mean ε, and the sunlight is AM1.5G. The sphere is far smaller than the wavelength, and a value for a range is a mean over photon energy.", "r²SCAN puts the filled d bands of Cu too high, so any transitions from them begin too low, in a true metal by some tenths of an eV.", "The lowest plasmon is taken as the first energy at which ε₁ rises through zero with an ε₂ under 2, or under 5 if that zero is sharp. The strongest peak of energy loss can lie far higher. Over 8 eV ε₁ often grazes zero, so the plasmon can be many eV wide, and another zero could have counted. Its energy hasn't been tested against measurement."], "values": {"unscreened_plasma_energy_of_free_electrons_eV": 2.79, "least_unscreened_plasma_energy_over_polarisations_eV": 2.41, "polarisation_of_plasmon_and_onset": "along b", "lowest_plasmon_eV": 11.2, "interband_onset_eV": null, "reflectance_percent": {"450 nm": 46, "550 nm": 59, "633 nm": 61, "650 nm": 61}, "permittivity_at_633_nm": {"ε1": -9.2, "ε2": 20}, "interband_ε2": {"0.5 eV": 23, "0.75 eV": 22, "1 eV": 21, "1.25 eV": 29, "1.5 eV": 31, "2 eV": 18, "3 eV": 8.2, "5 eV": 5.4}, "plasmonic_quality_−ε1/ε2_at_633_nm": 0.46, "colour_CIELAB": {"L*": 81, "a*": -2, "b*": 12, "C*": 12}, "sunlight_absorbed_by_an_opaque_piece_percent": 45, "daylight_through_a_10_nm_film_percent": 32, "width_of_hyperbolic_range_eV": 0.0, "absorption_of_a_small_sphere_in_water_um2_per_um3": {"400 to 700 nm": 23, "700 to 1350 nm": 4.2}, "mean_interband_ε2_from_800_to_2500_nm": 25}, "structure": {"cell": {"a": 4.59, "b": 5.828, "c": 9.293}, "sites": [["Sr", "4i", 0, 0, 0.2989], ["Cu", "4g", 0, 0.2821, 0], ["Sn", "2b", 0, 0.5, 0.5]], "relaxed_in": "r²SCAN", "starting_structure": "a calculated one from the Alexandria database"}, "ground_state": {"method": "r²SCAN", "program": "dft", "energy_above_hull_meV_per_atom": 123, "magnetic_order": "none"}, "notes_on_the_results": {"notes": ["The free electrons' plasma energy is 2.79 eV (2.9 along a, 3.0 along b and 2.4 along c). The plasmon is given for light polarised along b, where the crystal conducts best. That polarisation's ε₁ first rises through zero at 0.50 eV, but with an ε₂ of 26 that is too damped to count as a plasmon. The lowest zero that is sharp, or has little loss, is the plasmon at 11.20 eV.", "Up to 8 eV, the mean ε₂ of the transitions between bands has a local peak of 31 at 1.5 eV. For light polarised along b, the ε₂ of the transitions between bands is already over 1 at 0.3 eV, the lowest energy that is looked at, so no onset is given. A clear window, in which it stays under 1 just above the plasmon, is looked for only where the plasmon lies under 5 eV.", "At 633 nm, by axis, ε is −15 + 26i along a, −12 + 22i along b and −0.35 + 11i along c. Depending on the polarisation, it reflects 70% along a, 67% along b and 45% along c, a contrast of 25 points.", "The absorption of a small sphere of it in water has no strong, clear peak between 0.5 and 5 eV, but rises to 86 μm² per μm³ by 5 eV. The sphere's plasmon needs ε₁ near −3.5 and a small ε₂.", "From 2.54 eV to 4.58 eV, ε₁ is negative for one polarisation and positive for another, and that is the widest of several such stretches. But to count as hyperbolic it has to be larger in size than ε₂ in both, and no such range is 0.05 eV wide. Within that stretch it comes nearest at 2.84 eV, where ε is −2.2 + 6.3i along a, −5.4 + 8.8i along b and 3.3 + 7.5i along c."]}, "run_times": {"this_property": ["r²SCAN single point with independent-particle optics (5 atoms, 576 k-points, 288-point k-mesh for the optics, 82 bands, k·p interpolation between the k-points): 51 s on 4 vCPUs (AMD EPYC)."]}}